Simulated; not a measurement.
{"formula": "Rb2SnBr6", "space_group": "Fm-3m", "property": "relaxed structure and ground state", "method": {"name": "PBEsol", "program": "VASP 6.6.1", "in_general": "The crystal is relaxed with density functional theory in VASP, a plane-wave PAW code, using PBEsol, a GGA functional, with spin. DFT starts from a learned potential's guess (PET-MAD or PET-OMat) where that lies near the starting structure, and from the starting structure too where the guess goes far. A few collinear magnetic orders are tried wherever a moment survives, and the relaxation keeps the starting symmetry unless such an order lowers it. All this is at 0 K, for perfectly ordered crystals, without zero-point energy, spin–orbit coupling, a Hubbard U or long-range dispersion forces. VASP gives the energies, forces and stresses, and our own optimiser moves the atoms and the cell, with the stress corrected for the finite cutoff."}, "values": {"volume_Å3_per_atom": 33.47, "density_g_per_cm3": 4.24, "formation_energy_eV_per_atom": -1.207, "band_gap_eV": 1.14, "least_direct_gap_eV": 1.14, "magnetic_order": "none"}, "structure": {"cell": {"a": 10.641}, "sites": [["Rb", "8c", 0.25, 0.25, 0.25], ["Sn", "4a", 0, 0, 0], ["Br", "24e", 0.2458, 0, 0]], "relaxed_in": "PBEsol", "starting_structure": "a calculated one from the Materials Project", "before_relaxation": {"space_group": "Fm-3m", "cell": {"a": 10.782}, "sites": [["Rb", "8c", 0.25, 0.25, 0.25], ["Sn", "4a", 0, 0, 0], ["Br", "24e", 0.2432, 0, 0]]}}, "notes_on_the_results": {"notes": ["Relaxed Rb₂SnBr₆: space group Fm-3m, 9 atoms in the primitive cell, 33.47 Å³ per atom, 4.24 g/cm³", "Neighbours: Rb has 12 Br at 3.76 Å [RbBr₁₂ cuboctahedron]. Sn has 6 Br at 2.62 Å [SnBr₆ octahedron]. Br has 1 Sn at 2.62 Å and 4 Rb at 3.76 Å.", "Formation energy: −1.207 eV per atom, from bcc Rb (space group Im-3m), white Sn (space group I4_1/amd; PBEsol puts this form 30 meV per atom lower than grey Sn) and solid Br₂ (space group Cmce).", "Magnetism: no moments survive from a start with parallel spins.", "Band gap (PBEsol): 1.14 eV, direct, at Γ."]}, "run_times": {"this_calculation": ["VASP, PBEsol single point, 2 runs (9 atoms): 19 s (16 k-points, spin-polarised, light settings) and 30 s (4×4×4 k-mesh) on 16 vCPUs (Intel Xeon).", "The learned potential PET-OMat, finite-difference Hessian to precondition DFT's relaxation (9 atoms): 7 s on 4 vCPUs (AMD EPYC).", "VASP, PBEsol relaxation (9 atoms, 16 k-points, 6 steps): 58 s on 16 vCPUs (Intel Xeon).", "VASP, PBEsol single point with band energies (9 atoms, 3×3×3 k-mesh, bands at 22 k-points): 46 s on 16 vCPUs (AMD EPYC).", "Together these used 41 vCPU-minutes."]}}